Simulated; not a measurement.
{"formula": "MgSnSb", "space_group": "P2_1/m", "property": "electric field gradients and quadrupole couplings", "method": {"name": "r²SCAN+rVV10", "program": "dft", "known_error": "In our tests on 74 crystals, 83 quadrupole couplings of various elements lay typically 10% from the measured ones, and within 25% four times in five, though small ones can be far off."}, "notes": ["The gradients are for atoms at rest. Vzz is the tensor's principal value of largest size. A coupling is the size of eQVzz/h, for the isotope's tabulated quadrupole moment Q (Stone, IAEA, INDC(NDS)-0833, 2021).", "Spin–orbit coupling is left out, which can move the gradients at and beside Sn and Sb. In our tests it moved some heavy elements' by next to nothing, and Bi's in Bi₂Se₃ by over half."], "caution": "Some of these results are doubtful; see the notes after them.", "values": {"sites": {"Mg": {"Vzz_1e21_V_per_m2": 1.47, "asymmetry": 0.25, "isotope": "25Mg", "quadrupole_coupling_size_MHz": 7.09, "highest_NQR_line_MHz": 2.1}, "Sn": {"Vzz_1e21_V_per_m2": -2.05, "asymmetry": 0.52}, "Sb": {"Vzz_1e21_V_per_m2": 15.8, "asymmetry": 0.61, "Vzz_axis": "towards a neighbouring Sn", "isotope": "121Sb", "quadrupole_coupling_size_MHz": 207, "highest_NQR_line_MHz": 58.4}}}, "structure": {"cell": {"a": 4.279, "b": 4.091, "c": 9.317, "beta": 90.08}, "sites": [["Mg", "2e", 0.1723, 0.25, 0.3603], ["Sn", "2e", 0.2513, 0.25, 0.972], ["Sb", "2e", 0.3274, 0.25, 0.6711]], "relaxed_in": "r²SCAN+rVV10", "starting_structure": "a calculated one from the Alexandria database"}, "ground_state": {"method": "r²SCAN+rVV10", "program": "dft", "energy_above_hull_meV_per_atom": 97, "magnetic_order": "none"}, "notes_on_the_results": {"notes": ["By Löwdin's projections, Sb's p orbital along the axis of Vzz holds 1.23 electrons, and the two across it 1.56 each on average. These counts move charge from anions to cations, so they compare only between sites with like neighbours, and to about 0.03 electron. In our tests such counts followed large changes of a gradient, but not always those of about 10%.", "At Mg and Sn, a coarser mesh of k-points may change the gradient by up to a quarter, or by 0.04 × 10²¹ V/m² where it is small."]}, "run_times": {"this_property": ["r²SCAN+rVV10 single point with electric field gradients, 2 runs (6 atoms): 14 s (1,100 k-points) and 31 s (2,352 k-points) on 16 vCPUs (Intel Xeon).", "r²SCAN+rVV10 single point (6 atoms, 576 k-points): 15 s on 16 vCPUs (Intel Xeon).", "Together these used 16 vCPU-minutes."]}}